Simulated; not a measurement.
{"formula": "Sr2BiInO6", "space_group": "P2_1/c", "property": "Seebeck coefficient against doping and temperature", "of": {"carriers": "holes"}, "method": {"name": "Boltzmann equation at a constant relaxation time, on HSE06's bands with spin–orbit coupling, as our own script fitted them to its levels and r²SCAN's", "program": "The DFT code and BoltzTraP2 26.3.1", "known_error": "In our only tests with gaps over 1 eV in r²SCAN, on three oxides and TiCoSb, whose gaps reach 2.2 eV, it fell short of all 14 measured coefficients, typically by a third."}, "notes": ["BoltzTraP2 interpolated the bands from 460 k-points that symmetry leaves distinct, and misses further points near the edges by about 3 meV.", "Each mass is that of one parabolic band with as many holes and the same conductivity or Seebeck coefficient.", "The values without an axis are for grains of all orientations side by side. In so low a symmetry the axes are the conductivity's principal ones, which are found anew at each doping and temperature.", "While one sign of carrier conducts, the coefficient depends on how the relaxation time changes with energy, and not on its length. The second set of values has scattering in proportion to the density of states, which in doped crystals missed measurements by more, nearly always falling short, and sometimes had the wrong sign.", "Doping only moves the Fermi level in the static crystal's bands, which is crude at 10²¹ per cm³. Phonon drag and polarons are left out, and whether the crystal can be so doped or so heated isn't calculated.", "The remaining notes are on the crystal's structure and ground state.", "The gap of an oxide of Zn, Cd, In or tetravalent Sn in r²SCAN is often half the real one."], "caution": "Some of these results are doubtful; see the notes after them.", "values": {"net_doping_per_cm3": [1e+18, 1e+19, 1e+20, 1e+21], "seebeck_coefficient_microvolt_per_K": {"300 K": [680, 482, 288, 113], "600 K": [766, 568, 370, 180], "900 K": [811, 613, 415, 220]}, "seebeck_coefficient_with_scattering_by_density_of_states_microvolt_per_K": {"300 K": [578, 382, 204, 60], "600 K": [694, 496, 300, 117], "900 K": [751, 552, 355, 162]}, "seebeck_coefficient_by_axis_microvolt_per_K": {"best conducting": {"300 K": [669, 471, 279, 108], "600 K": [758, 559, 362, 172], "900 K": [804, 606, 408, 212]}, "second": {"300 K": [677, 479, 286, 114], "600 K": [765, 567, 370, 180], "900 K": [810, 612, 414, 218]}, "third": {"300 K": [708, 509, 309, 120], "600 K": [780, 582, 384, 191], "900 K": [824, 625, 427, 231]}}, "conductivity_over_relaxation_time_1e18_per_ohm_m_s": {"300 K": [0.026, 0.26, 2.5, 23], "600 K": [0.02, 0.2, 1.9, 17], "900 K": [0.014, 0.14, 1.4, 12]}, "conductivity_over_relaxation_time_by_axis_1e18_per_ohm_m_s": {"best conducting": {"300 K": [0.036, 0.35, 3.5, 30], "600 K": [0.025, 0.25, 2.5, 22], "900 K": [0.017, 0.17, 1.7, 15]}, "second": {"300 K": [0.024, 0.24, 2.4, 21], "600 K": [0.018, 0.18, 1.8, 16], "900 K": [0.013, 0.13, 1.3, 12]}, "third": {"300 K": [0.017, 0.17, 1.8, 18], "600 K": [0.015, 0.15, 1.5, 14], "900 K": [0.011, 0.11, 1.1, 11]}}, "fermi_level_below_the_valence_band_top_eV": {"300 K": [-0.13, -0.07, 0.0, 0.09], "600 K": [-0.33, -0.21, -0.09, 0.05], "900 K": [-0.56, -0.38, -0.2, -0.02]}, "conductivity_mass_in_electron_masses": {"300 K": [1.1, 1.1, 1.1, 1.2], "600 K": [1.4, 1.4, 1.5, 1.6], "900 K": [2.0, 2.0, 2.1, 2.3]}, "seebeck_mass_in_electron_masses": {"300 K": [4.2, 4.3, 4.3, 4.2], "600 K": [4.1, 4.1, 4.1, 4.0], "900 K": [3.9, 3.9, 3.9, 3.8]}, "highest_power_factor_over_relaxation_time_1e10_W_per_m_K2_s": {"300 K": 32, "600 K": 56, "900 K": 60}, "doping_at_that_power_factor_per_cm3": {"300 K": 5e+20, "600 K": 1e+21, "900 K": 1e+21}, "seebeck_coefficient_at_that_power_factor_microvolt_per_K": {"300 K": 155, "600 K": 180, "900 K": 220}, "gap_of_these_bands_eV": 2.21}, "structure": {"cell": {"a": 5.822, "b": 5.909, "c": 10.103, "beta": 125.15}, "sites": [["Sr", "4e", 0.2604, 0.0422, 0.7506], ["Bi", "2a", 0, 0, 0], ["In", "2d", 0.5, 0, 0.5], ["O", "4e", 0.1608, 0.0275, 0.2467], ["O", "4e", 0.249, 0.7119, 0.0464], ["O", "4e", 0.334, 0.2047, 0.0443]], "relaxed_in": "r²SCAN", "starting_structure": "a calculated one from the Alexandria database"}, "ground_state": {"method": "r²SCAN", "program": "dft", "energy_above_hull_meV_per_atom": 0, "magnetic_order": "none"}, "notes_on_the_results": {"notes": ["The bands are r²SCAN's, corrected by a fit to HSE06's own levels at 62 k-points. Near the edges the fit misses a point that is left out of it by about 25 meV, on average.", "The bands have a gap of 2.21 eV, against a gap of 1.53 eV in r²SCAN with spin–orbit coupling.", "Within 0.3 eV of their top, the valence bands have maxima at Γ (one valley), at the zone-boundary point k = (0.5, 0.5, −0.5) (one valley, shared by 2 bands, 0.03 eV lower), at the zone-boundary point k = (0, 0, 0.5) (one valley, 0.03 eV lower), at Γ (one valley, 0.05 eV lower) and further off at other points. Here k is in the reciprocal axes of the conventional cell. Near the valence band's top the fit misses one of HSE06's own levels by 85 meV, so a valley there may be only the fit's, and the holes' masses and coefficients may be well off. Valleys with a barrier of under 15 meV between them count as one.", "The highest power factor is sought among the dopings of 10¹⁷ to 10²¹ per cm³ that give the coefficient the carriers' own sign, and leave the Fermi level within 0.5 eV of the gap. At 600 and 900 K it is still rising at one of those limits.", "The remaining notes are on the crystal's structure and ground state.", "Learned potentials relaxed some other structures of this formula and put them higher, and DFT didn't calculate them, so one may still be lower."]}, "run_times": {"this_property": ["r²SCAN+SOC single point with band energies, 10 runs (20 atoms, 36 k-points): from 15 s (bands at 8 k-points) to 49 s (bands at 68 k-points) on 16 vCPUs (AMD EPYC), summing to 6.2 min.", "Gaussian-process model of a hybrid's correction to the bands, 5 runs: 2 to 6 s each on 4 vCPUs (AMD EPYC), summing to 18 s.", "HSE06+SOC single point with band energies, 5 runs (20 atoms, 18 k-points, light settings): from 71 s (bands at 9 k-points) to 98 s (bands at 12 k-points) on 32 vCPUs (AMD EPYC), summing to 7.5 min.", "BoltzTraP2, band interpolation and Boltzmann transport (20 atoms, 20 bands, 460 irreducible k-points): 27 s on 4 vCPUs (AMD EPYC).", "BoltzTraP2, band interpolation and search for valleys (20 atoms, 20 bands, 460 irreducible k-points): 15 s on 4 vCPUs (AMD EPYC).", "Together these used 5.7 vCPU-hours."]}}